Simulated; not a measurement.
{"formula": "Cs2PdI3Br", "space_group": "Amm2", "property": "effective masses", "method": {"name": "r²SCAN+rVV10 without spin–orbit coupling or phonons, as the bare bands' conductivity masses, averaged over each edge's carriers at 300 K", "program": "The DFT code and BoltzTraP2 26.3.1", "known_error": "In our tests against HSE06 with spin–orbit coupling, r²SCAN's mean masses were 8% off for the electrons of 12 semiconductors and 13% off for the holes of nine, which were mostly too light."}, "notes": ["A carrier's mass is the harmonic mean over directions.", "The distance to the next band is the least at one k-point, among the states within 0.1 eV of the edge.", "Spin–orbit coupling on its heavy atoms can change the masses markedly.", "Coordinates of k are in the reciprocal axes of the conventional cell.", "The remaining notes are on the crystal's structure and ground state.", "In our tests on compounds of Rh, Ir, Pd, Pt or Au with oxygen or a halogen, the gap in r²SCAN+rVV10 was typically 30 to 50% narrower than HSE06's, which may itself be too wide.", "With spin–orbit coupling a gap in r²SCAN+rVV10 is usually too narrow, so it needn't be nearer the real one than the gap without."], "structure": {"cell": {"a": 5.004, "b": 11.007, "c": 11.812}, "sites": [["Cs", "4d", 0, 0.2348, 0], ["Pd", "2b", 0.5, 0, 0.2501], ["I", "2b", 0.5, 0, 0.4712], ["I", "4e", 0.5, 0.2402, 0.2497], ["Br", "2b", 0.5, 0, 0.0387]], "relaxed_in": "r²SCAN+rVV10", "starting_structure": "a calculated one from the Open Quantum Materials Database"}, "values": {"electron_mass_mₑ": 0.78, "electron_masses_by_direction_mₑ": {"along b": 0.48, "along c": 0.59, "along a": 12}, "electron_density_of_states_mass_mₑ": 1.3, "effective_density_of_conduction_states_at_300_K_per_cm3": 3.9e+19, "conduction_bottom_at": "zone-boundary point k = (0, 0, 1)", "distance_to_the_next_conduction_band_eV": 3.48, "hole_mass_mₑ": 1.4, "hole_masses_by_direction_mₑ": {"along c": 0.97, "along b": 1.0, "along a": 7.3}, "hole_density_of_states_mass_mₑ": 2.1, "effective_density_of_valence_states_at_300_K_per_cm3": 7.8e+19, "valence_top_at": "zone-boundary point k = (0.5, 0, 0)", "distance_to_the_next_valence_band_eV": 0.08}, "ground_state": {"method": "r²SCAN+rVV10", "program": "dft", "energy_above_hull_meV_per_atom": 43, "magnetic_order": "none"}, "run_times": {"this_property": ["r²SCAN+rVV10 single point with band energies, 2 runs (7 atoms, 24 k-points): 18 s (bands at 14 k-points) and 36 s (bands at 36 k-points) on 4 vCPUs (Intel Xeon).", "r²SCAN+rVV10 single point with band energies, 4 runs (7 atoms, 24 k-points): from 12 s (bands at 226 k-points) to 29 s (bands at 320 k-points) on 16 vCPUs (AMD EPYC), summing to 69 s.", "BoltzTraP2, band interpolation and Boltzmann transport (7 atoms, 5 bands, 488 irreducible k-points): 12 s on 4 vCPUs (AMD EPYC).", "Together these used 23 vCPU-minutes."]}}